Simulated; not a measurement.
{"formula": "SrCoGa4", "space_group": "Pmma", "property": "surface energy and work function", "of": {"face": "(1 0 0)", "termination": "half a plane of Ga, with Ga at 0.56 Å and SrCoGa at 1.92 Å beneath it as cut"}, "method": {"name": "r²SCAN on a slab", "program": "dft", "known_error": "In our r²SCAN tests, work functions were 0.2 eV too low on average and up to 0.7 (37 faces of 16 crystals), and five elements' mean surface energies within 21% of measurement; compounds' are untested."}, "notes": ["The slab has no spin, so any moment that Co would take up at the face is left out.", "The surface stress is rough: in our test on one face of a metal, it went from 0.8 to 1.9 N/m with the mesh and the thickness.", "The cut leaves half of one plane on each side, and a face that ends in a whole plane can have very different values.", "The cut breaks 20.9 Ga–Ga (2.79 to 2.97 Å), 17.4 Sr–Ga (3.29 to 3.46 Å) and 3.5 Co–Ga (2.28 Å) bonds per nm², for the two new faces together.", "The slab is bare and stoichiometric. A learned potential (PET-OMat) chose its cut and starting positions, from which r²SCAN relaxed it. A reconstruction may have been missed, and no other thickness was tried.", "The remaining notes are on the crystal's structure and ground state.", "r²SCAN puts the magnetic metals Cr, Fe and Co too low in energy beside many of their compounds, so one that has been made can seem unstable, most of all where that element is among its competing phases."], "structure": {"cell": {"a": 7.693, "b": 3.963, "c": 7.251}, "sites": [["Sr", "2e", 0.25, 0, 0.396], ["Co", "2e", 0.25, 0, 0.8306], ["Ga", "2a", 0, 0, 0], ["Ga", "2f", 0.25, 0.5, 0.0557], ["Ga", "4j", 0.0733, 0.5, 0.7216]], "relaxed_in": "r²SCAN", "starting_structure": "a calculated one from the Alexandria database", "slab": {"atoms": 48, "thickness_A": 15.4, "surface_cell": {"a": 3.96, "b": 14.5, "gamma": 90.0}}}, "values": {"surface_energy_J_per_m2": 1.19, "work_function_eV": 4.08, "tensile_surface_stress_averaged_over_directions_N_per_m": -0.5, "outer_atoms_move_out_from_slab_middle_A": {"Ga": -0.1}}, "ground_state": {"method": "r²SCAN", "program": "dft", "energy_above_hull_meV_per_atom": 59, "magnetic_order": "none"}, "notes_on_the_results": {"notes": ["Another cut of this face gives 1.2 J/m², as the mean of its two sides."]}, "run_times": {"this_property": ["The learned potential PET-OMat, first guess at the structure, which DFT may not use (12 atoms): 9 s on 4 vCPUs (Intel Xeon).", "The learned potential PET-OMat, screening and relaxations of candidate slabs, 3 runs (at most 112 atoms): from 72 s (1 face) to 6.0 min (13 faces) on 16 vCPUs, summing to 9.2 min.", "r²SCAN relaxation in a fixed cell, 5 runs (cell with vacuum): from 17 s (24 atoms, 50 k-points, 4 steps) to 3.3 min (48 atoms, 20 k-points, 8 steps) on 16 vCPUs, summing to 9.3 min.", "r²SCAN single point, 3 runs: from 49 s (12 atoms, 1,008 k-points) to 2.9 min (24 atoms, 546 k-points) on 4 vCPUs, summing to 5.6 min.", "r²SCAN single point, 7 runs: from 26 s (12 atoms, 1,008 k-points) to 2.8 min (48 atoms, 56 k-points, cell with vacuum) on 16 vCPUs (Intel Xeon), summing to 13 min.", "Together these used 8.7 vCPU-hours.", "These runs were for 5 cuts of its faces together."]}}